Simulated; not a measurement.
{"formula": "LaPd0.5Ni0.5Ge2", "space_group": "Cmcm", "property": "random alloy", "of": {"alloy": "LaPd1-xNixGe2", "x": 0.5}, "method": {"name": "r²SCAN on a special quasirandom cell of 64 atoms, at 0 K and without the entropy of mixing", "program": "The DFT code, and icet 4.0 for the arrangement", "known_error": "We have no test on such alloys, and in our tests on eight alloys of two metals, the mixing energy missed the measured or fitted one by 17 meV per atom on average, and by 48 in Cu–Au."}, "notes": ["Neither end member was found to have moments, and the cell was calculated without spin.", "The distances are means over each shared site's 5 nearest atoms."], "structure": {"cell": {"a": 4.375, "b": 17.158, "c": 4.314}, "sites": [["La", "4c", 0, 0.1081, 0.25], [{"Pd": 0.5, "Ni": 0.5}, "4c", 0, 0.3189, 0.25], ["Ge", "4c", 0, 0.4595, 0.25], ["Ge", "4c", 0, 0.7498, 0.25]], "relaxed_in": "r²SCAN", "starting_structure": "one between the relaxed LaPdGe2 and LaNiGe2, both begun in the structure of LaPdGe2, which is a calculated one from the Open Quantum Materials Database"}, "values": {"mixing_energy_meV_per_atom": 0.0, "interaction_parameter_eV_per_shared_site": 0.0, "formation_energy_eV_per_atom": -0.847, "density_g_per_cm3": 7.52, "volume_Å3_per_atom": 20.24, "volume_above_vegards_law_percent": 0.0, "mean_nearest_neighbour_distances_Å": {"Pd–Ge": 2.52, "Ni–Ge": 2.4}}, "ground_state": {"method": "r²SCAN", "program": "dft", "energy_above_hull_meV_per_atom": 0}, "notes_on_the_results": {"notes": ["By a learned potential, LaPdGe2 would distort in this structure and gain 1 meV per atom. Its energy and volume leave that out, while the alloy's cell was free to distort, so the mixing energy may be too low, and the departure from Vegard's law may be the distortion's.", "The mixing energy takes the end members on the cell's own k-points, and would be −0.8 meV per atom with them on their usual meshes. In our tests on small cells of metals, the k-points left errors of up to 4 meV per atom in the mixing energy.", "The structure is the supercell's average, in LaPdGe2's symmetry, and the atoms lie up to 0.17 Å from its sites. A learned potential took the relaxation's first steps, and DFT finished it.", "The formation energy is relative to double hcp La, ferromagnetic fcc Ni, fcc Pd (ferromagnetic in r²SCAN, unlike the real metal; the moments lower that metal by about 10 meV per Pd atom) and diamond Ge.", "Another structure of this formula, one from OQMD in space group Amm2, lies 2 meV per atom above the crystal, which counts as a tie, and has nearly the same volume."]}, "run_times": {"this_property": ["r²SCAN single point, 9 runs (8 atoms): from 10 s (216 k-points, light settings) to 25 s (540 k-points) on 4 vCPUs (AMD EPYC), summing to 2.3 min.", "r²SCAN single point, 4 runs (16 atoms, spin-polarised, light settings): from 12 s to 17 s (both of those: 120 k-points) on 16 vCPUs, summing to 57 s.", "r²SCAN relaxation, 2 runs (8 atoms): 12 s (280 k-points, 5 steps) and 14 s (540 k-points, 4 steps) on 16 vCPUs (AMD EPYC).", "r²SCAN single point with band energies (8 atoms, 270 k-points, bands at 238 k-points): 15 s on 16 vCPUs (AMD EPYC).", "The learned potential PET-OMat, first guess at the structure, which DFT may not use (8 atoms): 9 s on 4 vCPUs (AMD EPYC).", "r²SCAN single point, 10 runs (8 atoms): from 9 s (224 k-points, light settings) to 31 s (640 k-points) on 4 vCPUs (AMD EPYC), summing to 3.0 min.", "r²SCAN single point, 5 runs: from 7 s (16 atoms, 112 k-points, spin-polarised, light settings) to 4.5 min (64 atoms, 80 k-points) on 16 vCPUs (AMD EPYC), summing to 5.4 min.", "r²SCAN relaxation, 2 runs: 7 s (8 atoms, 280 k-points, 5 steps) and 3.5 min (64 atoms, 36 k-points, 4 steps) on 16 vCPUs (AMD EPYC).", "r²SCAN single point with band energies (8 atoms, 270 k-points, bands at 262 k-points): 11 s on 16 vCPUs (AMD EPYC).", "The learned potential PET-MAD, relaxations of the shaken end members, with the choice of their supercell (64 atoms): 54 s on 4 vCPUs (AMD EPYC).", "icet and the learned potential PET-MAD, search for a special quasirandom structure, and its relaxation to start DFT from (64 atoms): 34 s on 4 vCPUs (AMD EPYC).", "Together these used 3.3 vCPU-hours.", "Its runs, timed or not, include those on its pure end members."]}}